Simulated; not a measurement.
{"formula": "AgB2O4", "space_group": "I-42d", "property": "electronic permittivity and Born charges", "method": {"name": "HSE06 perturbation theory, with the ions held, on the structure from r²SCAN, in its magnetic order and averaged over that order's domains", "program": "dft", "known_error": "In our tests of HSE06 on 15 magnetic insulators, beside four in which it gave no value or didn't finish, the electronic permittivity was typically 6% from the measured one, and no crystal's mean error was much over 10%, except in two compounds of Eu, whose values were 20 and 51% too high, but no tested crystal had a moment on a 4d or 5d metal."}, "notes": ["The indices and the reflectance, at normal incidence, hold well below the gap and above the vibrations, and the polarisability is by Clausius and Mossotti's relation. A single permittivity is a mean over directions, and the single index and the reflectance follow from the mean electronic permittivity. The principal indices are listed lowest first, and the birefringence is their spread.", "Tensors have x along a and y in the plane of a and b, and a Born tensor is that of the atom at its site's listed position, with a row for each direction of the field. An element's sites are numbered in the structure's order.", "The structure's stability wasn't tested in HSE06.", "The remaining notes are on the crystal's structure and ground state.", "r²SCAN can choose the wrong magnetic order, or give one to a crystal that really has none."], "caution": "Some of these results are doubtful; see the notes after them.", "values": {"electronic_permittivity": 4.04, "refractive_index": 2.01, "principal_refractive_indices": [1.964, 2.034, 2.034], "birefringence": 0.07, "reflectance_below_the_gap": 0.113, "electronic_polarisability_Å3_per_formula_unit": 8.28, "electronic_permittivity_tensor": [[4.14, 0, 0], [0, 4.14, 0], [0, 0, 3.86]], "born_charges_e": [{"site": "Ag1", "mean": 2.22, "tensor": [[2.82, 0.04, 0], [-0.04, 2.82, 0], [0, 0, 1.03]]}, {"site": "Ag2", "mean": 2.13, "tensor": [[2.61, 0, 0], [0, 1.16, -0.35], [0, -0.36, 2.62]]}, {"site": "B1", "mean": 2.62, "tensor": [[2.39, 0, 0], [0, 2.63, 0.97], [0, -0.42, 2.84]]}, {"site": "B2", "mean": 2.58, "tensor": [[3.1, -0.58, 0], [0.67, 2.15, 0.5], [0.12, -0.33, 2.49]]}, {"site": "O1", "mean": -1.88, "tensor": [[-1.9, 0, 0], [0, -2.63, 0.57], [0, 0.36, -1.1]]}, {"site": "O2", "mean": -1.72, "tensor": [[-2.12, 0, 0], [0, -1.3, -0.83], [0, -0.56, -1.73]]}, {"site": "O3", "mean": -1.93, "tensor": [[-1.8, 0.19, -0.77], [0.15, -2.06, 0.15], [-0.82, 0.3, -1.94]]}, {"site": "O4", "mean": -1.78, "tensor": [[-1.8, 0.28, -0.06], [0.61, -1.42, -0.31], [0, 0.15, -2.12]]}]}, "structure": {"cell": {"a": 11.909, "c": 5.828}, "sites": [["Ag", "4a", 0, 0, 0], ["Ag", "8d", 0.4194, 0.25, 0.125], ["B", "8d", 0.9997, 0.25, 0.125], ["B", "16e", 0.1492, 0.6851, 0.4451], ["O", "8d", 0.2448, 0.25, 0.125], ["O", "8d", 0.5944, 0.25, 0.125], ["O", "16e", 0.0694, 0.6685, 0.2531], ["O", "16e", 0.0724, 0.1821, 0.2794]], "relaxed_in": "r²SCAN", "starting_structure": "a guess, made by putting other elements into another crystal's structure, and relaxing or resizing it with learned potentials"}, "ground_state": {"method": "r²SCAN", "program": "dft", "energy_above_hull_meV_per_atom": 0, "magnetic_order": "ferrimagnetic", "kind_of_order_is_decided_in_this_method": false}, "notes_on_the_results": {"notes": ["Where the gap without exact exchange is narrow or closed, as it is here, HSE06's electronic permittivity can be far off.", "The remaining notes are on the crystal's structure and ground state.", "The magnetic order is undecided, since the lowest states are too close to rank with confidence.", "Without a U, the gap in r²SCAN of a compound with moments on an open d shell can be several times too narrow."]}, "run_times": {"this_property": ["HSE06 single point (42 atoms, 24 k-points, spin-polarised): 2.1 min on 16 vCPUs (AMD EPYC).", "HSE06 DFPT permittivity and Born charges with their ground state (42 atoms, 24 k-points, further k-points of its own for the field's response, spin-polarised): 19 min on 32 vCPUs (Intel Xeon).", "Together these used 11 vCPU-hours."]}}